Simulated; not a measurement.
{"formula": "Cs8ZrMo6O24", "space_group": "C2/m", "property": "Bader charges", "method": {"name": "r²SCAN, with Bader's analysis of the density", "program": "our DFT code", "known_error": "In our tests on over 100 crystals, our DFT code's and VASP's mean charges of an element differed by 0.01 e in the median, and by about 0.3 e at most, in perchlorates, where our DFT code's match a calculation with all the electrons."}, "notes": ["Sites are numbered by element in the order of the structure's list, and are given only where an element's atoms differ by 0.05 e or more.", "A Bader charge is not an oxidation state: in a salt it's usually smaller, and in an alloy it also counts how the atoms share the space.", "Our own script averages the atoms' charges, and gives any maximum of the density on a bond between two like atoms of a non-metal or metalloid to those atoms.", "The remaining notes are on the crystal's structure and ground state.", "In a wide-gap oxide of Ti, V, Nb, Ta, Mo or W, the gap in r²SCAN is typically 0 to 15% below the measured edge of absorption, by our tests."], "values": {"mean_charges_e": {"Cs": 0.9, "Zr": 2.76, "Mo": 2.68, "O": -1.08}, "charges_of_unlike_sites_e": {"O1": -1.21, "O2": -1.02, "O3": -1.05, "O4": -1.2, "O5": -1.05, "O6": -1.06, "O7": -1.03}, "mean_basin_volumes_Å3": {"Cs": 34.6, "Zr": 10.3, "Mo": 11.4, "O": 18.6}}, "structure": {"cell": {"a": 10.401, "b": 19.494, "c": 8.353, "beta": 108.85}, "sites": [["Cs", "4g", 0, 0.3358, 0], ["Cs", "4i", 0.2115, 0, 0.1477], ["Cs", "8j", 0.1916, 0.327, 0.6108], ["Zr", "2c", 0, 0, 0.5], ["Mo", "4i", 0.3802, 0, 0.7037], ["Mo", "8j", 0.1013, 0.154, 0.7821], ["O", "4i", 0.2112, 0, 0.5382], ["O", "4i", 0.353, 0, 0.8984], ["O", "8j", 0.0091, 0.2242, 0.2738], ["O", "8j", 0.0138, 0.0746, 0.6863], ["O", "8j", 0.0242, 0.4277, 0.312], ["O", "8j", 0.1693, 0.1459, 0.0026], ["O", "8j", 0.2342, 0.171, 0.704]], "relaxed_in": "r²SCAN", "starting_structure": "a measured one from the Crystallography Open Database"}, "ground_state": {"method": "r²SCAN", "program": "our DFT code", "energy_above_hull_meV_per_atom": 0, "magnetic_order": "none"}, "run_times": {"this_property": ["Our DFT code, r²SCAN single point with Bader charges (39 atoms, 48 k-points): 34 s on 16 vCPUs (AMD EPYC)."]}}